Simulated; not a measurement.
{"formula": "Mg2GeSe4", "space_group": "I-42m", "property": "effective masses", "method": {"name": "r²SCAN+rVV10 without spin–orbit coupling or phonons, as the bare bands' conductivity masses, averaged over each edge's carriers at 300 K", "program": "The DFT code and BoltzTraP2 26.3.1", "known_error": "In our tests against HSE06 with spin–orbit coupling, r²SCAN's mean masses were 8% off for the electrons of 12 semiconductors and 13% off for the holes of nine, which were mostly too light."}, "notes": ["A carrier's mass is the harmonic mean over directions.", "The distance to the next band is the least at one k-point, among the states within 0.1 eV of the edge.", "Coordinates of k are in the reciprocal axes of the conventional cell.", "The remaining notes are on the crystal's structure and ground state.", "The gap in r²SCAN+rVV10 is typically 20 to 30% too narrow, by our tests."], "caution": "Some of these results are doubtful; see the notes after them.", "values": {"electron_mass_mₑ": 0.79, "electron_masses_by_direction_mₑ": {"in the ab plane": 0.88, "along c": 0.66}, "electron_density_of_states_mass_mₑ": 0.76, "effective_density_of_conduction_states_at_300_K_per_cm3": 1.7e+19, "conduction_bottom_at": "zone-boundary point k = (0, 0, 1)", "distance_to_the_next_conduction_band_eV": 1.39, "hole_mass_mₑ": 2.0, "hole_masses_by_direction_mₑ": {"in the ab plane": 1.7, "along c": 3.0}, "hole_density_of_states_mass_mₑ": 5.3, "effective_density_of_valence_states_at_300_K_per_cm3": 3e+20, "valence_top_at": "near k = (0.5, 0, 0)", "distance_to_the_next_valence_band_eV": 0.21}, "structure": {"cell": {"a": 6.124, "c": 10.111}, "sites": [["Mg", "4d", 0, 0.5, 0.25], ["Ge", "2a", 0, 0, 0], ["Se", "8i", 0.2382, 0.2382, 0.113]], "relaxed_in": "r²SCAN+rVV10", "starting_structure": "a calculated one from the Alexandria database"}, "ground_state": {"method": "r²SCAN+rVV10", "program": "dft", "energy_above_hull_meV_per_atom": 58, "magnetic_order": "none"}, "notes_on_the_results": {"notes": ["HSE06 puts the valence top at Γ, so the holes' masses may differ from these.", "The remaining notes are on the crystal's structure and ground state.", "The crystal lies 58 meV per atom above another structure of this formula, one from the Materials Project in space group Pnma."]}, "run_times": {"this_property": ["r²SCAN+rVV10 single point with band energies, 3 runs (7 atoms, 75 k-points): from 6 s (bands at 1 k-point) to 11 s (bands at 34 k-points) on 4 vCPUs (AMD EPYC), summing to 24 s.", "r²SCAN+rVV10 single point with band energies, 4 runs (7 atoms, 75 k-points): from 11 s (bands at 185 k-points) to 19 s (bands at 320 k-points) on 16 vCPUs (AMD EPYC), summing to 56 s.", "BoltzTraP2, band interpolation and Boltzmann transport (7 atoms, 4 bands, 449 irreducible k-points): 14 s on 4 vCPUs (AMD EPYC).", "Together these used 17 vCPU-minutes."]}}